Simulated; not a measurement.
{"material": "amorphous As₃₀Ge₂₀Sb₂₀Te₃₀", "nominal_atomic_percent": {"As": 30.0, "Ge": 20.0, "Sb": 20.0, "Te": 30.0}, "how_its_cells_were_made": "A learned potential (a NEP) cooled 6 melts of about 100 atoms (starting temperature 1200 K) at 0.7 K/ps, under 0.3 GPa, and another, PET-MAD, annealed them. VASP, in r²SCAN+rVV10 without spin, then relaxed each glass's atoms and volume at 0 K. The melts were cooled under a load, which was chosen to bring six trial glasses near their measured densities. So fast a quench leaves more disorder than a real glass has, and the composition may really crystallise or unmix.", "cell": "Number 6 of 6. One cell's values scatter about the glass's.", "atoms_in_the_cell": {"As": 30, "Ge": 20, "Sb": 20, "Te": 30}, "structure": {"method": "A learned potential's quench, last relaxed in r²SCAN+rVV10 by our DFT code.", "cubic_cell_side_angstrom": 14.465, "positions_angstrom": {"As": [[1.14, 12.53, 13.06], [2.23, 9.49, 11.66], [3.37, 6.83, 4.59], [10.07, 3.67, 6.85], [12.89, 5.61, 5.18], [0.4, 2.28, 13.46], [5.69, 3.63, 3.94], [8.11, 3.24, 3.66], [4.32, 5.54, 8.44], [11.82, 0.11, 12.36], [8.4, 4.05, 8.65], [11.3, 6.34, 12.32], [13.98, 5.74, 0.67], [8.47, 1.46, 5.33], [0.52, 4.92, 4.14], [13.6, 2.87, 8.32], [4.92, 1.48, 2.99], [1.84, 7.12, 12.19], [10.74, 3.25, 0.41], [0.35, 4.69, 13.06], [11.64, 2.98, 2.69], [2.65, 4.24, 9.87], [1.08, 6.15, 10.0], [8.38, 6.31, 9.78], [2.4, 7.16, 8.19], [6.7, 3.59, 14.41], [9.02, 5.1, 5.1], [14.36, 8.63, 11.73], [13.72, 8.59, 7.8], [2.55, 13.08, 0.59]], "Ge": [[12.41, 2.32, 13.24], [0.71, 1.87, 1.38], [7.51, 11.57, 12.66], [13.33, 13.27, 13.8], [11.64, 5.52, 0.1], [1.26, 2.78, 5.16], [10.97, 5.15, 3.63], [4.07, 11.13, 0.34], [2.12, 8.87, 5.56], [13.89, 3.84, 2.22], [4.37, 8.52, 3.18], [2.65, 2.61, 2.79], [3.05, 9.26, 9.36], [13.01, 8.08, 5.52], [6.14, 1.38, 0.82], [5.93, 6.6, 10.05], [1.56, 3.41, 7.77], [8.15, 12.26, 0.5], [12.28, 10.87, 7.9], [12.25, 4.75, 7.38]], "Sb": [[1.61, 0.17, 11.45], [13.43, 14.32, 10.19], [4.53, 3.37, 12.85], [12.58, 4.2, 11.35], [5.64, 13.68, 6.68], [6.43, 9.29, 6.57], [11.78, 11.14, 13.35], [3.45, 13.46, 9.56], [7.59, 7.35, 13.91], [10.08, 2.58, 10.07], [9.13, 8.03, 7.24], [10.82, 13.79, 5.02], [8.0, 12.13, 7.53], [6.9, 14.09, 4.11], [1.08, 12.01, 2.6], [0.17, 13.58, 6.51], [5.75, 6.59, 5.78], [8.86, 5.25, 12.21], [8.03, 1.46, 11.78], [5.59, 5.19, 1.75]], "Te": [[2.88, 4.76, 1.13], [5.14, 6.73, 12.53], [2.54, 11.33, 7.83], [2.7, 0.97, 7.59], [8.71, 9.26, 12.19], [11.89, 6.96, 8.74], [10.64, 9.01, 4.99], [5.73, 9.23, 9.45], [6.62, 1.81, 7.17], [0.19, 8.64, 3.62], [10.33, 11.12, 1.4], [8.58, 0.32, 0.97], [3.3, 8.61, 0.79], [2.1, 13.9, 4.46], [13.53, 14.25, 1.82], [12.94, 11.93, 4.83], [10.52, 7.02, 1.89], [5.94, 2.84, 10.43], [6.07, 11.56, 1.98], [10.05, 9.91, 9.1], [13.48, 11.52, 10.33], [10.27, 13.91, 7.77], [8.71, 11.8, 4.69], [4.73, 0.48, 13.29], [13.78, 9.32, 14.19], [3.61, 10.83, 4.16], [13.18, 1.55, 5.96], [6.97, 8.16, 3.6], [8.35, 13.19, 10.77], [4.96, 11.18, 12.36]]}}, "density": {"method": "The volume that VASP's r²SCAN+rVV10 gave after the learned potential's quench.", "known_error": "It was about 4% under the measured density in 32 chalcogenide glasses and films.", "g_per_cm3": 5.47}, "thermal_conductivity": {"method": "Calculated by the harmonic theory of Allen and Feldman, in r²SCAN+rVV10 without spin, by our plane-wave PAW DFT code. That relaxed the cell's atoms again at its volume, to 0.003 eV/Å, and found its force constants by perturbation theory, at 300 eV and Γ. They were interpolated to 4×4×4 wavevectors. The long-ranged forces of the Born charges are left out in this cell, where the filled and empty levels at that k-point, which may be a defect's, lie within 0.5 eV, and the levels there are smeared by 0.05 eV. A mode's diffusivity sums its couplings to the others by the heat flux, and we gave that sum's delta function a Gaussian's standard deviation of 0.37 meV, which is four spacings of the lower half of the modes. The modes have Bose–Einstein statistics, and the structure is frozen at every temperature. Anharmonicity, the long free paths of sound waves, any electrons' heat and a film's interfaces are left out.", "known_error": "It usually reads low, and it failed its check on changes. For about 35 chalcogenide glasses and films at room temperature, it gave a median of about 0.75 of the measured value, and 0.6 to 1.15 for eight in ten. Most bulk selenides read about 0.7, as did Ge₂Sb₂Te₅, the best-measured film, while one laboratory's films and two Te-rich glasses mostly read high. It followed the changes among bulk Ge–Ga–Se glasses, but among like tellurides it did worse than assuming none. Other temperatures are unchecked, and many such glasses soften or crystallise below 600 K.", "at_300_k_w_per_m_k": 0.144, "along_x_y_and_z_at_300_k_w_per_m_k": [0.147, 0.142, 0.142], "by_temperature_w_per_m_k": {"100 K": 0.134, "150 K": 0.14, "200 K": 0.142, "250 K": 0.143, "300 K": 0.144, "400 K": 0.145, "500 K": 0.145, "600 K": 0.145}}, "run_times": ["r²SCAN+rVV10 relaxation, perturbation theory and Allen–Feldman sums in our DFT code (100 atoms): 1,091 s on 16 vCPUs (AMD EPYC)."]}